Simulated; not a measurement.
{"material": "amorphous Be₀.₆Nd₀.₄O₁.₂ on InP", "family": "amorphous insulators on silicon, germanium and other cubic channels", "design": {"channel": "InP", "host": "Be", "guest": "Nd", "share": 0.4, "nitrogen": 0}, "what": "one cell of amorphous Be₀.₆Nd₀.₄O₁.₂", "formula": "Be33Nd22O66", "method": "Quenched from the melt with the learned potential PET-MAD, which also gave the vibrations, and relaxed with its cell in r²SCAN (our DFT code). The gap with vibrations is from one snapshot, so its difference from the gap at rest is noisy. A gap is at Γ. It passes over one filled level for every 20 anions, and up to as many empty ones that are spread over fewer than ten atoms. The optical permittivity is from r²SCAN in VASP.", "check_against_measurements": {"summary": "This method failed its check, against internal photoemission from one group on 12 channels and photoemission from seven groups on silicon. Between channels, a change in the insulator's conduction edge over the channel's valence edge was 0.68 eV off (root mean square), where 0.5 was allowed and predicting no change gives 0.70. A change of insulator was 0.69 eV off for electrons, against 0.64, and 0.87 for holes, against 0.92. Without silica, both were about twice as far off as predicting no change. Against internal photoemission, the conduction edges of insulators other than silica lay 0.5 eV too low on silicon, on average, and 0.5 eV too high on germanium. Barriers for holes were 0.7 eV too high on average, and Al₂O₃'s and HfO₂'s on silicon 0.9 to 2.3 eV too high. Nine of the alloy channels weren't compared, SiGe among them. The channel's gap, which the barrier for electrons subtracts, is unchecked, as are the density, the permittivity and the bonds.", "properties": {}}, "known_limit": "Where our DFT code holds a lanthanide's 4f shell in the core, it uses pslibrary's PAW files with an added f projector. That projector was set by agreement with VASP, so a repeat in VASP isn't wholly independent.", "caveats": ["The learned potential treated Nd as La. DFT has Nd with its 4f shell in the core, so the edges leave out any 4f levels.", "By our own rule, a cell is partly crystallised if its cations' strongest Bragg peak is over half a perfect crystal's. Glassy ones have 0.15 to 0.4 of it, and some lie between.", "The hybrid's gaps of these glasses can miss those of real films by about 2 eV either way. Silica's is 9.9 eV against a measured 8.9 (Afanas'ev and Stesmans, 2000)."], "quench_ps": 14.7, "partly_crystallised": false, "density_g_cm3": 5.246, "optical_permittivity_zz": 3.563, "gap_ev": {"r2scan": 4.015, "hse06": 5.059, "dielectric_dependent_pbe0": 6.089, "dielectric_dependent_pbe0_with_vibrations": 5.723}, "cations": {"Be": {"anions_around": 3.606, "median_bond_angstrom": 1.617}, "Nd": {"anions_around": 7.182, "median_bond_angstrom": 2.456}}, "largest_force_left_ev_angstrom": 0.043, "structure_from_learned_potential": {"lattice_angstrom": [[11.402, 0.0, 0.0], [0.0, 11.402, 0.0], [0.0, 0.0, 11.402]], "sites_fractional": [["O", 0.0603, 0.8042, 0.9285], ["Nd", 0.664, 0.1445, 0.862], ["O", 0.6808, 0.7825, 0.6851], ["Nd", 0.1967, 0.6546, 0.9907], ["Nd", 0.8732, 0.7352, 0.8667], ["Be", 0.8955, 0.9409, 0.6267], ["Be", 0.799, 0.1678, 0.0858], ["O", 0.6819, 0.6918, 0.2279], ["O", 0.0138, 0.439, 0.1975], ["O", 0.7815, 0.1295, 0.4795], ["Be", 0.3691, 0.4237, 0.927], ["Be", 0.6073, 0.8102, 0.8153], ["Nd", 0.529, 0.3378, 0.5594], ["Nd", 0.594, 0.6265, 0.0176], ["O", 0.2422, 0.4647, 0.899], ["O", 0.0673, 0.4113, 0.7283], ["Be", 0.6613, 0.9235, 0.6735], ["O", 0.4032, 0.0648, 0.6851], ["Be", 0.4649, 0.8722, 0.5354], ["Nd", 0.5748, 0.2858, 0.1741], ["O", 0.7876, 0.8885, 0.3049], ["Be", 0.4693, 0.6005, 0.7803], ["Be", 0.3838, 0.1872, 0.3913], ["Nd", 0.711, 0.9162, 0.1055], ["Be", 0.6321, 0.7438, 0.5588], ["O", 0.6231, 0.159, 0.6546], ["Be", 0.3826, 0.4504, 0.3402], ["Nd", 0.014, 0.1904, 0.773], ["O", 0.3943, 0.6226, 0.0973], ["O", 0.5048, 0.1447, 0.0107], ["Nd", 0.0178, 0.9564, 0.0745], ["O", 0.0297, 0.8561, 0.2896], ["Be", 0.7472, 0.3425, 0.6977], ["O", 0.4265, 0.1377, 0.2625], ["O", 0.1014, 0.0533, 0.9096], ["O", 0.3245, 0.3358, 0.6317], ["O", 0.4301, 0.5659, 0.6608], ["Be", 0.3782, 0.7852, 0.8341], ["O", 0.375, 0.3288, 0.4028], ["O", 0.4786, 0.142, 0.4837], ["O", 0.7855, 0.0042, 0.6765], ["O", 0.5779, 0.9494, 0.7911], ["Be", 0.3894, 0.4849, 0.1481], ["Be", 0.8961, 0.3616, 0.2262], ["Be", 0.9192, 0.9351, 0.3415], ["Be", 0.4441, 0.9826, 0.7843], ["O", 0.8696, 0.2971, 0.3514], ["Nd", 0.7053, 0.5052, 0.3631], ["O", 0.5727, 0.5263, 0.4963], ["O", 0.6388, 0.2924, 0.3748], ["O", 0.7898, 0.5837, 0.9851], ["O", 0.5773, 0.9514, 0.5597], ["Be", 0.871, 0.173, 0.2649], ["O", 0.9003, 0.5777, 0.6945], ["Be", 0.2695, 0.3119, 0.4995], ["Be", 0.7589, 0.2633, 0.4384], ["Nd", 0.6076, 0.0465, 0.3611], ["O", 0.7348, 0.1251, 0.2079], ["O", 0.3577, 0.5647, 0.4306], ["O", 0.7636, 0.3524, 0.5607], ["O", 0.0081, 0.1739, 0.5465], ["O", 0.4982, 0.7426, 0.5171], ["O", 0.418, 0.299, 0.8472], ["Be", 0.1362, 0.1304, 0.5384], ["Be", 0.7252, 0.7734, 0.3314], ["O", 0.3477, 0.9271, 0.5095], ["O", 0.1671, 0.0212, 0.6133], ["O", 0.2777, 0.1727, 0.017], ["O", 0.9455, 0.0733, 0.3209], ["O", 0.4808, 0.5053, 0.8794], ["O", 0.6311, 0.372, 0.7591], ["Nd", 0.1565, 0.8937, 0.7803], ["O", 0.3614, 0.9156, 0.869], ["O", 0.1213, 0.6835, 0.5324], ["O", 0.2157, 0.2008, 0.791], ["Be", 0.1129, 0.4234, 0.8738], ["Be", 0.9883, 0.5154, 0.7681], ["O", 0.9163, 0.2356, 0.1422], ["O", 0.1624, 0.4055, 0.4811], ["Be", 0.3096, 0.0464, 0.5786], ["O", 0.4972, 0.7231, 0.8307], ["O", 0.933, 0.9423, 0.4947], ["O", 0.2759, 0.4564, 0.2281], ["O", 0.8182, 0.0594, 0.9956], ["Nd", 0.3775, 0.004, 0.1087], ["Be", 0.9201, 0.0887, 0.4603], ["Be", 0.4627, 0.6005, 0.5287], ["O", 0.961, 0.8514, 0.7022], ["Nd", 0.8621, 0.3935, 0.9797], ["Be", 0.402, 0.2366, 0.9822], ["Be", 0.1482, 0.7982, 0.2172], ["Be", 0.5217, 0.3891, 0.8237], ["O", 0.4025, 0.3713, 0.0541], ["O", 0.5228, 0.8967, 0.2134], ["O", 0.2036, 0.8895, 0.1239], ["Nd", 0.4426, 0.708, 0.2923], ["Be", 0.734, 0.105, 0.6021], ["O", 0.0233, 0.5465, 0.8951], ["O", 0.7197, 0.723, 0.4561], ["Be", 0.3214, 0.2665, 0.7475], ["O", 0.6783, 0.7952, 0.9348], ["O", 0.4954, 0.4815, 0.2483], ["Nd", 0.1527, 0.3131, 0.1298], ["Nd", 0.1575, 0.8724, 0.4562], ["O", 0.0969, 0.6754, 0.1643], ["Be", 0.516, 0.0815, 0.602], ["Nd", 0.236, 0.5346, 0.6466], ["O", 0.7861, 0.4392, 0.1804], ["O", 0.8349, 0.2834, 0.7834], ["Nd", 0.8964, 0.6341, 0.1738], ["Nd", 0.1495, 0.5689, 0.3424], ["O", 0.0587, 0.3181, 0.9468], ["O", 0.2523, 0.1647, 0.4786], ["Be", 0.2064, 0.1405, 0.9091], ["Nd", 0.9666, 0.3843, 0.5225], ["Nd", 0.909, 0.7075, 0.5445], ["O", 0.2483, 0.7608, 0.3114], ["O", 0.9209, 0.5623, 0.3983], ["O", 0.2682, 0.7163, 0.7998], ["O", 0.7138, 0.265, 0.019], ["O", 0.8764, 0.8101, 0.071]]}, "structure_after_r2scan": {"lattice_angstrom": [[11.291, 0.066, -0.182], [0.066, 11.228, -0.224], [-0.182, -0.224, 11.309]], "sites_fractional": [["O", 0.0587, 0.8009, 0.9294], ["Nd", 0.6707, 0.1338, 0.8573], ["O", 0.6765, 0.7757, 0.6771], ["Nd", 0.1998, 0.6585, 0.997], ["Nd", 0.8722, 0.7275, 0.8691], ["Be", 0.8888, 0.9415, 0.632], ["Be", 0.7983, 0.1628, 0.0852], ["O", 0.6845, 0.6859, 0.216], ["O", 0.0173, 0.4356, 0.1942], ["O", 0.773, 0.1302, 0.4797], ["Be", 0.3726, 0.4155, 0.9363], ["Be", 0.6054, 0.8081, 0.8072], ["Nd", 0.5313, 0.357, 0.5599], ["Nd", 0.5962, 0.633, 0.0126], ["O", 0.2374, 0.4523, 0.9379], ["O", 0.0766, 0.411, 0.7304], ["Be", 0.655, 0.9181, 0.6645], ["O", 0.4008, 0.0933, 0.6875], ["Be", 0.4626, 0.8805, 0.532], ["Nd", 0.5848, 0.2862, 0.1725], ["O", 0.786, 0.8887, 0.301], ["Be", 0.4619, 0.5979, 0.7842], ["Be", 0.4106, 0.2005, 0.3733], ["Nd", 0.7144, 0.9162, 0.103], ["Be", 0.6258, 0.7054, 0.5485], ["O", 0.6213, 0.1746, 0.6559], ["Be", 0.3797, 0.4533, 0.3407], ["Nd", 0.0191, 0.1895, 0.772], ["O", 0.4034, 0.6255, 0.0983], ["O", 0.5123, 0.1227, 0.0004], ["Nd", 0.0209, 0.9518, 0.0693], ["O", 0.0344, 0.8633, 0.2857], ["Be", 0.7442, 0.341, 0.7025], ["O", 0.4454, 0.1423, 0.2512], ["O", 0.1022, 0.0484, 0.905], ["O", 0.3339, 0.3331, 0.6336], ["O", 0.4285, 0.5644, 0.6597], ["Be", 0.3733, 0.7861, 0.8276], ["O", 0.3676, 0.3289, 0.3975], ["O", 0.4812, 0.152, 0.4778], ["O", 0.7783, 0.0082, 0.6784], ["O", 0.5706, 0.9486, 0.7814], ["Be", 0.4018, 0.4901, 0.1512], ["Be", 0.9013, 0.3592, 0.2274], ["Be", 0.9187, 0.9342, 0.339], ["Be", 0.4381, 0.9933, 0.7786], ["O", 0.8678, 0.3009, 0.356], ["Nd", 0.7067, 0.5083, 0.361], ["O", 0.5908, 0.5579, 0.5186], ["O", 0.6361, 0.3054, 0.3767], ["O", 0.7898, 0.5764, 0.9839], ["O", 0.5741, 0.9625, 0.554], ["Be", 0.8706, 0.1736, 0.2685], ["O", 0.909, 0.5743, 0.6848], ["Be", 0.2684, 0.3049, 0.5012], ["Be", 0.7564, 0.2691, 0.4433], ["Nd", 0.6115, 0.044, 0.3582], ["O", 0.7306, 0.1225, 0.2067], ["O", 0.3574, 0.562, 0.4371], ["O", 0.7635, 0.3559, 0.5656], ["O", 0.9957, 0.18, 0.5554], ["O", 0.4903, 0.7491, 0.5094], ["O", 0.4267, 0.2908, 0.8528], ["Be", 0.1223, 0.1298, 0.5478], ["Be", 0.7229, 0.7728, 0.3223], ["O", 0.3409, 0.9355, 0.5189], ["O", 0.1527, 0.0202, 0.6237], ["O", 0.2856, 0.1676, 0.0174], ["O", 0.9404, 0.0728, 0.3296], ["O", 0.4708, 0.5047, 0.8834], ["O", 0.6293, 0.3881, 0.7578], ["Nd", 0.1461, 0.8825, 0.7772], ["O", 0.3518, 0.9211, 0.8514], ["O", 0.1175, 0.6906, 0.5352], ["O", 0.2206, 0.2004, 0.7931], ["Be", 0.1108, 0.422, 0.878], ["Be", 0.9933, 0.5156, 0.7683], ["O", 0.914, 0.2287, 0.1456], ["O", 0.16, 0.4077, 0.4813], ["Be", 0.2989, 0.0584, 0.5812], ["O", 0.4944, 0.7239, 0.8321], ["O", 0.9302, 0.938, 0.5001], ["O", 0.2833, 0.4723, 0.2253], ["O", 0.8194, 0.0502, 0.9954], ["Nd", 0.3828, 0.9996, 0.1042], ["Be", 0.9119, 0.0895, 0.4662], ["Be", 0.4583, 0.6093, 0.5324], ["O", 0.9482, 0.8488, 0.7096], ["Nd", 0.8624, 0.3841, 0.9833], ["Be", 0.4132, 0.2211, 0.9767], ["Be", 0.1507, 0.7962, 0.2189], ["Be", 0.5219, 0.3874, 0.827], ["O", 0.4172, 0.3675, 0.0626], ["O", 0.5252, 0.8925, 0.2148], ["O", 0.2124, 0.88, 0.122], ["Nd", 0.4399, 0.7069, 0.2936], ["Be", 0.7271, 0.1093, 0.6025], ["O", 0.0235, 0.5478, 0.8987], ["O", 0.7189, 0.7229, 0.4449], ["Be", 0.3374, 0.2386, 0.7379], ["O", 0.6799, 0.7973, 0.9293], ["O", 0.502, 0.4871, 0.2605], ["Nd", 0.1773, 0.3322, 0.109], ["Nd", 0.154, 0.8729, 0.4596], ["O", 0.0959, 0.6709, 0.165], ["Be", 0.5139, 0.0962, 0.5978], ["Nd", 0.2355, 0.5301, 0.6403], ["O", 0.7852, 0.436, 0.1815], ["O", 0.8323, 0.2785, 0.7899], ["Nd", 0.8961, 0.628, 0.1693], ["Nd", 0.145, 0.5684, 0.3443], ["O", 0.053, 0.3154, 0.9426], ["O", 0.2371, 0.1634, 0.4949], ["Be", 0.211, 0.1332, 0.9053], ["Nd", 0.9646, 0.3914, 0.5276], ["Nd", 0.9029, 0.7118, 0.5456], ["O", 0.248, 0.7574, 0.3173], ["O", 0.9214, 0.5628, 0.3954], ["O", 0.2644, 0.7065, 0.8021], ["O", 0.7124, 0.2596, 0.0166], ["O", 0.8795, 0.8074, 0.071]]}, "run_times": ["r²SCAN and HSE06 on the channel's crystal in our DFT code (8 atoms): 28 s on 16 vCPUs (AMD EPYC).", "melt, quench and vibrations of the glass with PET-MAD, 6 runs (121 atoms): 1,303 to 3,117 s each on 4 vCPUs (AMD EPYC, Intel Xeon).", "r²SCAN relaxation of the glass in our DFT code, 6 runs (121 atoms): 171 to 820 s each on 16 vCPUs (AMD EPYC, Intel Xeon).", "levels of the glass in our DFT code, once with HSE06 and twice with dielectric-dependent PBE0, 6 runs (121 atoms): 179 to 429 s each on 16 vCPUs (AMD EPYC, Intel Xeon).", "melt and quench of the insulator on the channel with PET-MAD, 10 runs (265 atoms): 615 to 1,478 s each on 16 vCPUs (AMD EPYC, Intel Xeon).", "r²SCAN relaxation of the stack in our DFT code, 10 runs (265 atoms): 274 to 364 s each on 16 vCPUs (AMD EPYC, Intel Xeon)."]}